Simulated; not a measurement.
{"formula": "KTeOF3", "space_group": "P4_2/n", "property": "Bader charges", "method": {"name": "r²SCAN, with Bader's analysis of the density", "program": "our DFT code", "known_error": "In our tests on over 100 crystals, our DFT code's and VASP's mean charges of an element differed by 0.01 e in the median, and by about 0.3 e at most, in perchlorates, where our DFT code's match a calculation with all the electrons."}, "notes": ["A Bader charge is not an oxidation state: in a salt it's usually smaller, and in an alloy it also counts how the atoms share the space.", "Our own script averages the atoms' charges, and gives any maximum of the density on a bond between two like atoms of a non-metal or metalloid to those atoms.", "The values leave out spin–orbit coupling.", "The remaining notes are on the crystal's structure and ground state.", "The gap of a halide in r²SCAN is typically 25 to 35% too narrow, by our tests."], "values": {"mean_charges_e": {"K": 0.91, "Te": 2.6, "O": -1.21, "F": -0.77}, "mean_basin_volumes_Å3": {"K": 19.8, "Te": 16.8, "O": 15.4, "F": 16.1}}, "structure": {"origin_choice": 2, "cell": {"a": 10.078, "c": 7.896}, "sites": [["K", "2a", 0.25, 0.25, 0.25], ["K", "2b", 0.25, 0.25, 0.75], ["K", "4c", 0, 0, 0], ["Te", "8g", 0.0939, 0.6192, 0.0397], ["O", "8g", 0.004, 0.0304, 0.6506], ["F", "8g", 0.0105, 0.2356, 0.3918], ["F", "8g", 0.0692, 0.256, 0.9887], ["F", "8g", 0.1055, 0.6888, 0.2796]], "relaxed_in": "r²SCAN", "starting_structure": "a measured one from the Crystallography Open Database"}, "ground_state": {"method": "r²SCAN", "program": "our DFT code", "energy_above_hull_meV_per_atom": 0, "magnetic_order": "none"}, "run_times": {"this_property": ["Our DFT code, r²SCAN single point with Bader charges (48 atoms, 54 k-points): 27 s on 16 vCPUs (AMD EPYC)."]}}